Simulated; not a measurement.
{"formula": "Sr2CaReO6", "space_group": "P2_1/c", "property": "plasma frequency and Fermi velocity", "method": {"name": "r²SCAN", "program": "The DFT code and BoltzTraP2 26.3.1", "known_error": "In our tests on 28 metals, its plasma frequencies missed the measured ones by 13% in the median and were mostly too high, most of all in the magnets Fe and FeSn, at 1.7 and 2.6 times the measured."}, "notes": ["BoltzTraP2 interpolated the bands from 534 irreducible k-points. The sums over the Fermi surface are at 300 K, without spin–orbit coupling. The plasma frequency is Drude's, unscreened. All electrons are taken to have one mean free path λ, which isn't calculated. Correlations that make electrons heavier are left out.", "These are the figures of the magnetic order that is given, and can change much with that order.", "The remaining notes are on the crystal's structure and ground state.", "Without a U, r²SCAN can turn an insulating oxide or halide with moments into a metal.", "The magnetic orders were compared without spin–orbit coupling, which is strong on Re, and can change which is lowest.", "r²SCAN can give a metal moments that are too large, or that the real one lacks, and can choose the wrong order."], "caution": "Some of these results are doubtful; see the notes after them.", "structure": {"cell": {"a": 5.739, "b": 5.842, "c": 9.964, "beta": 124.56}, "sites": [["Sr", "4e", 0.2581, 0.0428, 0.751], ["Ca", "2a", 0, 0, 0], ["Re", "2d", 0.5, 0, 0.5], ["O", "4e", 0.1949, 0.0229, 0.272], ["O", "4e", 0.267, 0.6831, 0.0347], ["O", "4e", 0.3607, 0.2283, 0.0451]], "relaxed_in": "r²SCAN", "starting_structure": "a calculated one from the Materials Project"}, "values": {"plasma_frequency_eV": 0.35, "rms_fermi_velocity_1e5_m_per_s": 0.87, "resistivity_times_mean_free_path_1e-16_ohm_m2": 411, "lowest_plasma_frequency_eV": 0.27, "highest_plasma_frequency_eV": 0.39, "resistivity_times_mean_free_path_along_best_axis_1e-16_ohm_m2": 323, "resistivity_times_mean_free_path_along_worst_axis_1e-16_ohm_m2": 583, "spin_polarisation_of_current_percent": 100}, "ground_state": {"method": "r²SCAN", "program": "dft", "energy_above_hull_meV_per_atom": 0, "magnetic_order": "ferromagnetic", "kind_of_order_is_decided_in_this_method": false}, "notes_on_the_results": {"notes": ["The plasma frequency is 0.39 eV along b, 0.37 at 7° from a and 0.27 at 7° from the normal to the ab plane, with a root mean square of 0.35.", "The resistivity times λ is 323 × 10⁻¹⁶ Ω m² along b, 401 at 10° from a and 583 at 10° from the normal to the ab plane, with a harmonic mean of 411.", "The mean plasma frequency is 0.35 eV for the majority spin and 0.00 eV for the minority spin, which add in squares. In these sums the two spins have 0.08 and 0.00 states per eV and atom. With one relaxation time, the current's spin polarisation is 100%, in favour of the majority spin.", "In this method it has few carriers, whose number rests on a slight overlap of the bands, so these figures are only rough.", "The remaining notes are on the crystal's structure and ground state.", "The magnetic order is undecided, since the lowest states are too close to rank with confidence.", "Spin–orbit coupling takes the ground state's density of states at the Fermi level from 0.12 to 0.15 per eV per atom."]}, "run_times": {"this_property": ["r²SCAN single point with band energies, 5 runs (20 atoms, 336 k-points, spin-polarised): from 62 s (bands at 84 k-points) to 1.9 min (bands at 320 k-points) on 16 vCPUs (AMD EPYC), summing to 7.1 min.", "BoltzTraP2, band interpolation and Boltzmann transport, 3 runs (20 atoms, 8 bands): from 2 s (84 irreducible k-points) to 3 s (534 irreducible k-points) on 4 vCPUs (AMD EPYC), summing to 7 s.", "Together these used 1.9 vCPU-hours."]}}